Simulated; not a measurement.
{"formula": "ScTi3Cu2", "space_group": "P4mm", "property": "orbital make-up of the electronic states", "method": {"name": "r²SCAN, with Löwdin's projections of the states", "program": "our DFT code", "known_error": "In our tests on 61 crystals, our DFT code and VASP agreed within 0.05 eV on a centre and 1 point on a share nine times in ten, but another choice of orbitals often changes a share by 10 to 60% of itself, and typically moves a centre by 0.1 eV, or by 0.3 for an early metal's d and 0.7 for a metal's p."}, "notes": ["Our DFT code projects the states on free atoms' orbitals, made orthogonal by Löwdin's method, and our own script averages over energy, so counts and shares are approximate.", "A shell's centre is the mean energy of the middle 80% of its filled states, over all its element's atoms, and its marks are the means around their 10% and 90% points. Its count includes its share of the bonds, so a formally empty shell has one too.", "Energies are from the Fermi level, and states are counted down to −12 eV, or −17 for Sc 3d and Ti 3d. A shell may have gaps between its marks, so its centre is a mean and needn't be a level. Weight in a distant band can pull a mark far out, and the centre too.", "Densities of states are of both spins, and are converged to about 5%, except beside narrow peaks and in dips. Those at the Fermi level are averaged over about 0.1 eV, so beside a steep edge they take in its tail.", "The rest of the states lies in shells that aren't named, such as most elements' outer s, or in no orbital, as between the atoms. Most metals' empty p shells aren't projected on, so their neighbours' counts and shares take in part of that weight.", "The d shell of Sc is wide enough to take in part of the neighbours' states, so its weight in the filled states and at the Fermi level can be too high.", "The remaining notes are on the crystal's structure and ground state.", "r²SCAN can give a metal moments that are too large, or that the real one lacks, and can choose the wrong order."], "caution": "The crystal's structure or ground state is in some doubt; see the notes after the results.", "values": {"filled_shells": {"Sc 3d": {"electrons_per_atom": 2.0, "centre_eV": -1.25, "lower_mark_eV": -3.6, "upper_mark_eV": -0.2}, "Ti 3d": {"electrons_per_atom": 3.0, "centre_eV": -1.31, "lower_mark_eV": -3.7, "upper_mark_eV": -0.3}, "Cu 3d": {"electrons_per_atom": 9.7, "centre_eV": -3.45, "lower_mark_eV": -4.0, "upper_mark_eV": -2.5}}, "states_at_the_fermi_level_per_eV_per_atom": 0.77, "mean_states_per_eV_per_atom_in_ranges_from_the_fermi_level": {"−1.5 to 0 eV": 1.04, "−0.3 to 0 eV": 0.96, "0 to 0.3 eV": 0.83, "0 to 1.5 eV": 1.17}, "shares_at_the_fermi_level_percent": {"Ti 3d": 51, "Sc 3d": 20, "Cu 3d": 4, "the rest": 25}, "states_at_the_fermi_level_per_eV_per_atom_of_its_element": {"Sc 3d": 0.94, "Ti 3d": 0.79, "Cu 3d": 0.092}}, "structure": {"cell": {"a": 2.982, "c": 10.94}, "sites": [["Sc", "1a", 0, 0, 0], ["Ti", "1a", 0, 0, 0.3201], ["Ti", "1b", 0.5, 0.5, 0.4868], ["Ti", "1b", 0.5, 0.5, 0.7914], ["Cu", "1a", 0, 0, 0.6375], ["Cu", "1b", 0.5, 0.5, 0.1752]], "relaxed_in": "r²SCAN", "starting_structure": "a calculated one from the Open Quantum Materials Database"}, "ground_state": {"method": "r²SCAN", "program": "our DFT code", "energy_above_hull_meV_per_atom": 77, "magnetic_order": "antiferromagnetic", "kind_of_order_is_decided_in_this_method": false}, "notes_on_the_results": {"notes": ["Within 1.5 eV of the Fermi level the density of states, per eV and atom and averaged over about 0.1 eV, is highest (1.83) at +1.25 eV. Within 1.5 eV of the Fermi level it is lowest (0.45) at −1.40 eV.", "The remaining notes are on the crystal's structure and ground state.", "The magnetic order is undecided, since the lowest states are too close to rank with confidence."]}, "run_times": {"this_property": ["Our DFT code, r²SCAN single point with density of states (12 atoms, 432 k-points, 1,452-point k-mesh for the density of states, spin-polarised): 65 s on 16 vCPUs (AMD EPYC)."]}}